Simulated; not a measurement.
{"formula": "CaRh4Ge6", "space_group": "I-42m", "property": "plasma frequency and Fermi velocity", "method": {"name": "r²SCAN", "program": "The DFT code and BoltzTraP2 26.3.1", "known_error": "In our tests on 28 metals, its plasma frequencies missed the measured ones by 13% in the median and were mostly too high, most of all in the magnets Fe and FeSn, at 1.7 and 2.6 times the measured."}, "notes": ["BoltzTraP2 interpolated the bands from 102 irreducible k-points. The sums over the Fermi surface are at 300 K, without spin–orbit coupling. The plasma frequency is Drude's, unscreened. All electrons are taken to have one mean free path λ, which isn't calculated. Correlations that make electrons heavier are left out."], "values": {"plasma_frequency_eV": 2.9, "rms_fermi_velocity_1e5_m_per_s": 5.99, "resistivity_times_mean_free_path_1e-16_ohm_m2": 36.8, "lowest_plasma_frequency_eV": 1.41, "highest_plasma_frequency_eV": 3.41, "resistivity_times_mean_free_path_along_best_axis_1e-16_ohm_m2": 27.2, "resistivity_times_mean_free_path_along_worst_axis_1e-16_ohm_m2": 127}, "structure": {"cell": {"a": 6.549, "c": 8.976}, "sites": [["Ca", "2a", 0, 0, 0], ["Rh", "8i", 0.18, 0.18, 0.4142], ["Ge", "4c", 0, 0.5, 0], ["Ge", "8i", 0.1706, 0.1706, 0.6974]], "relaxed_in": "r²SCAN", "starting_structure": "a calculated one from the Open Quantum Materials Database"}, "ground_state": {"method": "r²SCAN", "program": "dft", "energy_above_hull_meV_per_atom": 22, "magnetic_order": "none"}, "notes_on_the_results": {"notes": ["The plasma frequency is 3.41 eV in the ab plane and 1.41 along c, with a root mean square of 2.90. On their own k-mesh, these sums have 0.16 states per eV and atom at the Fermi level.", "The resistivity times λ is 27.2 × 10⁻¹⁶ Ω m² in the ab plane and 127 along c, with a harmonic mean of 36.8."]}, "run_times": {"this_property": ["r²SCAN single point with band energies (11 atoms, 6×6×6 k-mesh, bands at 40 k-points): 26 s on 4 vCPUs (AMD EPYC).", "r²SCAN single point with band energies, 2 runs (11 atoms, 6×6×6 k-mesh): 15 s (bands at 102 k-points) and 28 s (bands at 320 k-points) on 16 vCPUs (AMD EPYC).", "BoltzTraP2, band interpolation and Boltzmann transport, 2 runs (11 atoms, 3 bands): 4 s (40 irreducible k-points) and 4 s (102 irreducible k-points) on 4 vCPUs (AMD EPYC).", "Together these used 14 vCPU-minutes."]}}